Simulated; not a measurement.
{"series": "Sc on C's site in different crystals, at a charge of +3, as a scatterer of heat", "what_changes": "the host, in order of its own conductivity", "about": "These values are gathered from the members' own records, and the series may have further members that aren't given here. A pair of members is compared in the methods that have both. The methods disagree on it if two put it in opposite orders, each by more than any stated margin, and it's otherwise too close to tell if one is within that margin. Signs are counted likewise. A percentage is null where the mean size is within the margin. Agreement between methods doesn't show that they're right.", "quantities": [{"quantity": "the thermal resistivity that 1e20 defects per cm³ add at 300 K, in m K/kW", "methods_and_checks": ["Each value is from VASP's force constants in that method, our T-matrix for one defect, and phono3py's Boltzmann equation, with our own sum over the three lowest branches. HSE06 and PBEsol take part of their force constants from r²SCAN, so the three aren't independent. Scattering by free carriers is left out, and for dopants that give them the measured added resistivity is typically four times r²SCAN's. For other impurities r²SCAN's is typically off by a factor of 1.6, either way. Both missed our pass mark of 1.5. Defects nearly always lower the conductivity, so the tally of signs says little here."], "members": [{"member": "4H-SiC", "note": "It's at 2b (0.3333, 0.6667, 0.4381). In r²SCAN the guest has moved 1.5 Å off the site of the C that it replaces, so it isn't a plain substitution, and is more like an interstitial beside a vacancy.", "r²SCAN": 5.26, "HSE06": 5.07, "PBEsol": 5.73}, {"member": "3C-SiC", "note": "It's rough in r²SCAN and HSE06, for a reason that its own record gives. In r²SCAN the guest has moved 1.0 Å off the site of the C that it replaces, so it isn't a plain substitution, and is more like an interstitial beside a vacancy.", "r²SCAN": 6.03, "HSE06": 6.24, "PBEsol": 5.44}], "agreement": {"all methods": {"on_each_member's_sign": {"agree": 2, "disagree": 0}, "on_each_pair's_order": {"agree": 0, "disagree": 1}}, "HSE06 against r²SCAN": {"on_each_member's_sign": {"agree": 2, "disagree": 0}, "on_each_pair's_order": {"agree": 1, "disagree": 0}, "mean_difference": 0.01, "mean_absolute_difference_as_percent_of_the_mean_size": 3.5, "mean_absolute_difference_in_changes_between_members_as_percent_of_their_mean_size": 51.9}, "PBEsol against r²SCAN": {"on_each_member's_sign": {"agree": 2, "disagree": 0}, "on_each_pair's_order": {"agree": 0, "disagree": 1}, "mean_difference": -0.06, "mean_absolute_difference_as_percent_of_the_mean_size": 9.4, "mean_absolute_difference_in_changes_between_members_as_percent_of_their_mean_size": 137.7}}}, {"quantity": "the fall in the conductivity, as a mean over directions, at 300 K with 1e20 defects per cm³, in per cent", "methods_and_checks": ["Each value is from VASP's force constants in that method, our T-matrix for one defect, and phono3py's Boltzmann equation, with our own sum over the three lowest branches. HSE06 and PBEsol take part of their force constants from r²SCAN, so the three aren't independent. Scattering by free carriers is left out, and for dopants that give them the measured added resistivity is typically four times r²SCAN's. For other impurities r²SCAN's is typically off by a factor of 1.6, either way. Both missed our pass mark of 1.5. Defects nearly always lower the conductivity, so the tally of signs says little here."], "members": [{"member": "4H-SiC", "note": "It's at 2b (0.3333, 0.6667, 0.4381). In r²SCAN the guest has moved 1.5 Å off the site of the C that it replaces, so it isn't a plain substitution, and is more like an interstitial beside a vacancy.", "r²SCAN": 68.4, "HSE06": 69.7, "PBEsol": 70.4}, {"member": "3C-SiC", "note": "It's rough in r²SCAN and HSE06, for a reason that its own record gives. In r²SCAN the guest has moved 1.0 Å off the site of the C that it replaces, so it isn't a plain substitution, and is more like an interstitial beside a vacancy.", "r²SCAN": 74.2, "HSE06": 76.3, "PBEsol": 71.6}], "agreement": {"margin": 1.0, "all methods": {"on_each_member's_sign": {"agree": 2, "disagree": 0}, "on_each_pair's_order": {"agree": 1, "disagree": 0}}, "HSE06 against r²SCAN": {"on_each_member's_sign": {"agree": 2, "disagree": 0}, "on_each_pair's_order": {"agree": 1, "disagree": 0}, "mean_difference": 1.7, "mean_absolute_difference_as_percent_of_the_mean_size": 2.4, "mean_absolute_difference_in_changes_between_members_as_percent_of_their_mean_size": 13.8}, "PBEsol against r²SCAN": {"on_each_member's_sign": {"agree": 2, "disagree": 0}, "on_each_pair's_order": {"agree": 1, "disagree": 0}, "mean_difference": -0.3, "mean_absolute_difference_as_percent_of_the_mean_size": 3.2, "mean_absolute_difference_in_changes_between_members_as_percent_of_their_mean_size": 79.3}}}, {"quantity": "the guest's mean stiffness against being moved alone, as a change in per cent from that of the atom that it replaces", "methods_and_checks": ["Each value is from VASP's force constants in that method, our T-matrix for one defect, and phono3py's Boltzmann equation, with our own sum over the three lowest branches. HSE06 and PBEsol take part of their force constants from r²SCAN, so the three aren't independent. Scattering by free carriers is left out, and for dopants that give them the measured added resistivity is typically four times r²SCAN's. For other impurities r²SCAN's is typically off by a factor of 1.6, either way. Both missed our pass mark of 1.5."], "members": [{"member": "4H-SiC", "note": "It's at 2b (0.3333, 0.6667, 0.4381). In r²SCAN the guest has moved 1.5 Å off the site of the C that it replaces, so it isn't a plain substitution, and is more like an interstitial beside a vacancy.", "r²SCAN": -10.0, "HSE06": -10.0, "PBEsol": -9.0}, {"member": "3C-SiC", "note": "It's rough in r²SCAN and HSE06, for a reason that its own record gives. In r²SCAN the guest has moved 1.0 Å off the site of the C that it replaces, so it isn't a plain substitution, and is more like an interstitial beside a vacancy.", "r²SCAN": -33.0, "HSE06": -32.0, "PBEsol": -39.0}], "agreement": {"margin": 2.0, "all methods": {"on_each_member's_sign": {"agree": 2, "disagree": 0}, "on_each_pair's_order": {"agree": 1, "disagree": 0}}, "HSE06 against r²SCAN": {"on_each_member's_sign": {"agree": 2, "disagree": 0}, "on_each_pair's_order": {"agree": 1, "disagree": 0}, "mean_difference": 0.5, "mean_absolute_difference_as_percent_of_the_mean_size": 2.3, "mean_absolute_difference_in_changes_between_members_as_percent_of_their_mean_size": 4.3}, "PBEsol against r²SCAN": {"on_each_member's_sign": {"agree": 2, "disagree": 0}, "on_each_pair's_order": {"agree": 1, "disagree": 0}, "mean_difference": -2.5, "mean_absolute_difference_as_percent_of_the_mean_size": 16.3, "mean_absolute_difference_in_changes_between_members_as_percent_of_their_mean_size": 30.4}}}]}